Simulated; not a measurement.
{"subject": "Diffusion of Zn along the Σ13 (431)[-111] symmetric tilt boundary of Mo (bcc)", "series": ["Solutes and the host's own atoms diffusing along the Σ13 (431)[-111] symmetric tilt boundary of Mo (bcc), in which the moving element changes", "Diffusion of Zn along grain boundaries of Mo (bcc), in which the boundary changes", "Diffusion of Zn along the Σ13 (431)[-111] symmetric tilt boundary of metals, in which the host changes"], "method": "Plane-wave PAW r²SCAN, at a cutoff of 450 eV, with no spin–orbit coupling, zero-point energy, tunnelling or entropy. The periodic cell has 160 sites and one defect, 10.3 Å from its images. Its size is fixed, as are the atoms at its second boundary, 12.6 Å away. The perfect crystal's cell has 128 sites, and meshes that are about as dense. A learned potential proposed the defect's forms and the hops between them, some of several atoms at once, within about 4.5 Å of the boundary. An optimiser of ours then relaxed on r²SCAN's forces the forms that might be lowest, and the forms and saddles of the lowest routes, aiming at 0.03 eV/Å, on 4 k-points and with a Gaussian smearing of 0.25 eV. Those runs had no spin. It passed by those of the host's hops that the potential, corrected by the case's DFT results, put about 0.3 eV or more under their route's top. For some lesser hop it found only a path that stays under the route's top, and no saddle. Hops in which atoms pass from site to site in a ring round the cell were left out. Each relaxed hop was traced from end to end, in steps that move no atom by more than about 1 Å, so a short one may have no points but its ends and its top. No frequencies were calculated. Each energy is a single point on 24 k-points, with a search for lower electronic states, extrapolated from a smearing of 0.15 eV. There the program solves a few k-points and interpolates to the rest, and the search's trials take a coarser mesh. The other methods are such single points on r²SCAN's deciding structures, on 24 k-points, scaled to their own volume of Mo: PBEsol (300 eV, lengths × 0.9932) and RPBE (300 eV, lengths × 1.008). Lengths, charges and moments are r²SCAN's. A route is a chain of hops that carries Zn on without end, at least partly along the named direction, and its migration barrier is its highest point over that defect's lowest form. A guest and its vacancy or extra atom travel together, within about half the cell's width, so routes on which they part are left out. Each activation energy counts from the lowest state in its own cell, so where the boundary binds the mover it can have a higher one than the crystal and still carry more. An activation energy adds the cost of forming that defect from the lowest state of Zn in the same cell, with the host's atoms taken from or given to the perfect crystal.", "known_errors": "In random cases without a gap, a second search, twice as hard and on another potential, changed the easiest direction's value by 0.03 eV on average (2% of the mean value), and by over 0.1 eV in 4 of 32, and the other direction's by 0.02 eV on average (1% of the mean value), and by over 0.1 eV in 3 of 32. In tests, mostly of metals' grain boundaries, a new search in a cell of about twice the area changed the easiest direction's value by 0.15 eV on average (8% of the mean value), and by over 0.1 eV in 7 of 12, and the other direction's by 0.13 eV on average (6% of the mean value), and by over 0.1 eV in 3 of 11. One ordered boundary or interface at 0 K isn't a real one, which is more disordered and has many routes.", "lab_check": "This sort missed its lab check, of activation energies in metals. Differences between guests in one metal were off by 0.41 eV, or 148% of their measured size. Differences between metals' self-diffusion were off by 0.50 eV, or 54% of their measured size. Most guests' measurements are of the triple product, which includes segregation, and were compared with the route's top over the guest in the perfect crystal. The median of three of our higher-energy boundaries stood for a polycrystal. Each was taken in its easiest direction, though a real polycrystal needs the harder ones too.", "clean_boundary": {"method": "r²SCAN", "crystal": "bcc", "sigma": 13, "disorientation_deg": 27.8, "energy_J_m2": 1.931, "excess_volume_A": 0.25, "work_of_separation_J_m2": 4.53, "roomiest_hole_radius_A": 2.06, "roomiest_hole_radius_in_the_bulk_A": 1.76, "repeat_in_coincidence_cells": 1, "found_by": "A search of 2,399 trials on interatomic potentials, ranked by the learned PET-MAD, varied the grains' slide, the boundary's number of atoms and its repeat, at the crystal's composition. r²SCAN relaxed the lowest candidates, and this is the lowest of those that ended soundly, or the simplest that ties with it."}, "in_the_perfect_crystal": [{"defect": "Zn on a site", "searched": {"PET-MAD": {"starts": 5, "forms": 1}, "r²SCAN": {"forms": 1}}, "forms": [{"form": "A", "Zn": {"neighbours_A": {"Mo": [2.76, 2.76, 2.76, 2.76, 2.76, 2.76, 2.76, 2.76, 3.11, 3.11, 3.11, 3.11, 3.11, 3.11]}, "next_atom_beyond_those_A": 4.46, "Voronoi_volume_A3": 15.9, "from_the_nearest_Mo_site_A": 0.0, "Bader_charge_e": -0.15}, "over_the_lowest_form_eV": {"r²SCAN": 0.0}}], "lowest_form_over_the_lowest_state_of_Zn_here_eV": {"r²SCAN": 0.0, "PBEsol": 0.0, "RPBE": 0.0}}, {"defect": "Zn in place of Mo, with one Mo vacancy", "searched": {"PET-MAD": {"starts": 25, "forms": 5, "paths": 11}, "r²SCAN": {"forms": 3, "paths": 3}}, "forms": [{"form": "A", "Zn": {"neighbours_A": {"Mo": [2.72, 2.72, 2.72, 2.78, 2.79, 2.79, 2.9, 3.01, 3.01, 3.01, 3.2, 3.21, 3.21]}, "next_atom_beyond_those_A": 4.3, "Voronoi_volume_A3": 17.6, "from_the_nearest_Mo_site_A": 0.16, "Bader_charge_e": -0.15}, "emptiest_Mo_site_before_it_was_emptied": {"neighbours_A": {"Mo": [2.73, 2.73, 2.73, 2.73, 2.73, 2.73, 2.73, 2.73, 3.15, 3.15, 3.15, 3.15, 3.15, 3.15]}, "next_atom_beyond_those_A": 4.46, "Voronoi_volume_A3": 15.6}, "nearest_atom_to_that_site_now_A": 2.57, "Zn_to_that_A": 2.57, "over_the_lowest_form_eV": {"r²SCAN": 0.0}}, {"form": "B", "Zn": {"neighbours_A": {"Mo": [2.75, 2.75, 2.75, 2.75, 2.76, 2.76, 2.76, 2.76, 3.1, 3.1, 3.1, 3.1, 3.12]}, "next_atom_beyond_those_A": 4.43, "Voronoi_volume_A3": 16.2, "from_the_nearest_Mo_site_A": 0.01, "Bader_charge_e": -0.24}, "emptiest_Mo_site_before_it_was_emptied": {"neighbours_A": {"Mo": [2.73, 2.73, 2.73, 2.73, 2.73, 2.73, 2.73, 2.73, 3.15, 3.15, 3.15, 3.15, 3.15, 3.15]}, "next_atom_beyond_those_A": 4.46, "Voronoi_volume_A3": 15.6}, "nearest_atom_to_that_site_now_A": 2.71, "Zn_to_that_A": 3.14, "over_the_lowest_form_eV": {"r²SCAN": 0.38}}], "lowest_form_over_the_lowest_state_of_Zn_here_eV": {"r²SCAN": 2.88, "PBEsol": 2.82, "RPBE": 2.58}, "main_hops": [{"hop": 1, "between_forms": ["A", "A"], "atoms_that_move_A": [["Zn", 2.4]], "Zn_at_the_top": {"neighbours_A": {"Mo": [2.65, 2.65, 2.65, 2.65, 2.65, 2.65]}, "next_atom_beyond_those_A": 3.39, "Voronoi_volume_A3": 19.3, "Bader_charge_e": -0.09}, "top_over_its_two_ends_eV": {"r²SCAN": [0.5, 0.5]}, "top_over_the_lowest_form_eV": {"r²SCAN": 0.5}}, {"hop": 2, "between_forms": ["A", "B"], "atoms_that_move_A": [["Mo", 2.68]], "Mo_at_the_top": {"neighbours_A": {"Mo": [2.63, 2.63, 2.67, 2.69, 2.7], "Zn": [2.68]}, "next_atom_beyond_those_A": 3.25, "Voronoi_volume_A3": 19.2, "Bader_charge_e": 0.14}, "top_over_its_two_ends_eV": {"r²SCAN": [1.48, 1.1]}, "top_over_the_lowest_form_eV": {"r²SCAN": 1.48}}], "lowest_route_in_any_direction": {"hops_in_a_repeat": 5, "repeat_A": 2.74, "highest_hop": 2, "migration_barrier_eV": {"r²SCAN": 1.48, "PBEsol": 1.36, "RPBE": 1.33}}}, {"defect": "Zn as an interstitial, or on a site beside an interstitial Mo atom", "not_calculated": "The learned potential put this defect's forms, and any routes that it found, over 1 eV above another's."}], "at_the_boundary": [{"defect": "Zn on a site", "searched": {"PET-MAD": {"starts": 23, "forms": 7}, "r²SCAN": {"forms": 2}}, "forms": [{"form": "A", "Zn": {"height_A": 0.65, "neighbours_A": {"Mo": [2.52, 2.56, 2.66, 2.72, 2.73, 2.74, 2.88, 2.89, 2.91, 3.05, 3.17, 3.18]}, "next_atom_beyond_those_A": 4.15, "Voronoi_volume_A3": 15.5, "from_the_nearest_Mo_site_A": 0.04, "Bader_charge_e": -0.4}, "over_the_lowest_form_eV": {"r²SCAN": 0.0}}], "lowest_form_over_the_lowest_state_of_Zn_here_eV": {"r²SCAN": 0.0, "PBEsol": 0.0, "RPBE": 0.0}}, {"defect": "Zn in place of Mo, with one Mo vacancy", "searched": {"PET-MAD": {"starts": 281, "forms": 253, "paths": 345}, "r²SCAN": {"forms": 20, "paths": 18, "further_tops_looked_at": 11}}, "forms": [{"form": "A", "Zn": {"height_A": 0.66, "neighbours_A": {"Mo": [2.48, 2.51, 2.67, 2.68, 2.79, 2.84, 2.85, 2.92, 2.97, 3.12, 3.24]}, "next_atom_beyond_those_A": 3.99, "Voronoi_volume_A3": 16.2, "from_the_nearest_Mo_site_A": 0.07, "Bader_charge_e": -0.43}, "emptiest_Mo_site_before_it_was_emptied": {"height_A": 0.62, "neighbours_A": {"Mo": [2.49, 2.53, 2.67, 2.68, 2.73, 2.73, 2.86, 2.99, 3.01, 3.09, 3.14, 3.23]}, "next_atom_beyond_those_A": 4.17, "Voronoi_volume_A3": 15.5}, "nearest_atom_to_that_site_now_A": 2.12, "Zn_to_that_A": 2.68, "over_the_lowest_form_eV": {"r²SCAN": 0.0}}, {"form": "B", "Zn": {"height_A": 0.65, "neighbours_A": {"Mo": [2.47, 2.54, 2.6, 2.69, 2.85, 2.85, 2.87, 2.94, 2.97, 3.03]}, "next_atom_beyond_those_A": 3.33, "Voronoi_volume_A3": 16.3, "from_the_nearest_Mo_site_A": 0.19, "Bader_charge_e": -0.42}, "emptiest_Mo_site_before_it_was_emptied": {"height_A": 0.62, "neighbours_A": {"Mo": [2.49, 2.53, 2.67, 2.68, 2.73, 2.73, 2.86, 2.99, 3.01, 3.09, 3.14, 3.23]}, "next_atom_beyond_those_A": 4.17, "Voronoi_volume_A3": 15.5}, "nearest_atom_to_that_site_now_A": 2.23, "Zn_to_that_A": 2.55, "over_the_lowest_form_eV": {"r²SCAN": 0.15}}, {"form": "C", "Zn": {"height_A": 1.91, "neighbours_A": {"Mo": [2.49, 2.54, 2.61, 2.67, 2.74, 2.74, 2.78, 2.91, 2.92, 3.04]}, "next_atom_beyond_those_A": 3.45, "Voronoi_volume_A3": 15.6, "from_the_nearest_Mo_site_A": 0.26, "Bader_charge_e": -0.43}, "emptiest_Mo_site_before_it_was_emptied": {"height_A": 0.62, "neighbours_A": {"Mo": [2.49, 2.53, 2.67, 2.68, 2.73, 2.73, 2.86, 2.99, 3.01, 3.09, 3.14, 3.23]}, "next_atom_beyond_those_A": 4.17, "Voronoi_volume_A3": 15.5}, "nearest_atom_to_that_site_now_A": 2.11, "Zn_to_that_A": 3.27, "over_the_lowest_form_eV": {"r²SCAN": 0.32}}, {"form": "D", "Zn": {"height_A": 1.32, "neighbours_A": {"Mo": [2.75, 2.77, 2.79, 2.83, 2.89, 2.94, 2.96, 3.02, 3.22, 3.24, 3.35, 3.38, 3.45]}, "next_atom_beyond_those_A": 3.82, "Voronoi_volume_A3": 19.6, "from_the_nearest_Mo_site_A": 0.4, "Bader_charge_e": -0.11}, "emptiest_Mo_site_before_it_was_emptied": {"height_A": 0.62, "neighbours_A": {"Mo": [2.49, 2.53, 2.67, 2.68, 2.73, 2.73, 2.86, 2.99, 3.01, 3.09, 3.14, 3.23]}, "next_atom_beyond_those_A": 4.17, "Voronoi_volume_A3": 15.5}, "nearest_atom_to_that_site_now_A": 2.11, "Zn_to_that_A": 2.11, "over_the_lowest_form_eV": {"r²SCAN": 0.34}}, {"form": "E", "Zn": {"height_A": 0.63, "neighbours_A": {"Mo": [2.54, 2.6, 2.63, 2.72, 2.72, 2.73, 2.76, 2.89, 2.91, 3.04, 3.07, 3.08]}, "next_atom_beyond_those_A": 4.2, "Voronoi_volume_A3": 15.1, "from_the_nearest_Mo_site_A": 0.05, "Bader_charge_e": -0.39}, "emptiest_Mo_site_before_it_was_emptied": {"height_A": 1.72, "neighbours_A": {"Mo": [2.49, 2.66, 2.69, 2.73, 2.73, 2.73, 2.87, 3.01, 3.09, 3.14, 3.17]}, "next_atom_beyond_those_A": 3.35, "Voronoi_volume_A3": 16.4}, "nearest_atom_to_that_site_now_A": 1.98, "Zn_to_that_A": 4.21, "over_the_lowest_form_eV": {"r²SCAN": 0.49}}, {"form": "F", "Zn": {"height_A": 2.17, "neighbours_A": {"Mo": [2.63, 2.68, 2.74, 2.76, 2.77, 2.89, 3.02, 3.02, 3.09, 3.1, 3.27]}, "next_atom_beyond_those_A": 3.39, "Voronoi_volume_A3": 18.4, "from_the_nearest_Mo_site_A": 0.32, "Bader_charge_e": -0.16}, "emptiest_Mo_site_before_it_was_emptied": {"height_A": 1.72, "neighbours_A": {"Mo": [2.49, 2.66, 2.69, 2.73, 2.73, 2.73, 2.87, 3.01, 3.09, 3.14, 3.17]}, "next_atom_beyond_those_A": 3.35, "Voronoi_volume_A3": 16.4}, "nearest_atom_to_that_site_now_A": 2.15, "Zn_to_that_A": 2.42, "over_the_lowest_form_eV": {"r²SCAN": 0.5}}, {"form": "G", "Zn": {"height_A": 0.62, "neighbours_A": {"Mo": [2.53, 2.58, 2.65, 2.71, 2.72, 2.74, 2.79, 2.9, 2.9, 3.05, 3.06, 3.11]}, "next_atom_beyond_those_A": 4.19, "Voronoi_volume_A3": 15.2, "from_the_nearest_Mo_site_A": 0.04, "Bader_charge_e": -0.38}, "emptiest_Mo_site_before_it_was_emptied": {"height_A": 1.72, "neighbours_A": {"Mo": [2.49, 2.66, 2.69, 2.73, 2.73, 2.73, 2.87, 3.01, 3.09, 3.14, 3.17]}, "next_atom_beyond_those_A": 3.35, "Voronoi_volume_A3": 16.4}, "nearest_atom_to_that_site_now_A": 2.04, "Zn_to_that_A": 5.17, "over_the_lowest_form_eV": {"r²SCAN": 0.5}}, {"form": "H", "Zn": {"height_A": 1.78, "neighbours_A": {"Mo": [2.57, 2.6, 2.75, 2.75, 2.81, 2.82, 3.03, 3.07, 3.1, 3.2]}, "next_atom_beyond_those_A": 3.49, "Voronoi_volume_A3": 18.7, "from_the_nearest_Mo_site_A": 0.2, "Bader_charge_e": -0.17}, "emptiest_Mo_site_before_it_was_emptied": {"height_A": 2.33, "neighbours_A": {"Mo": [2.53, 2.69, 2.69, 2.72, 2.73, 2.73, 2.78, 3.01, 3.09, 3.13, 3.14, 3.19, 3.28]}, "next_atom_beyond_those_A": 3.98, "Voronoi_volume_A3": 16.2}, "nearest_atom_to_that_site_now_A": 2.31, "Zn_to_that_A": 2.51, "over_the_lowest_form_eV": {"r²SCAN": 0.91}}], "lowest_form_over_the_lowest_state_of_Zn_here_eV": {"r²SCAN": 1.52, "PBEsol": 1.49, "RPBE": 1.39}, "main_hops": [{"hop": 1, "between_forms": ["A", "B"], "atoms_that_move_A": [["Zn", 2.5]], "Zn_at_the_top": {"height_A": 0.59, "neighbours_A": {"Mo": [2.5, 2.52, 2.56, 2.65, 2.67, 2.79, 3.01, 3.13]}, "next_atom_beyond_those_A": 3.43, "Voronoi_volume_A3": 17.6, "Bader_charge_e": -0.39}, "top_over_its_two_ends_eV": {"r²SCAN": [0.46, 0.31]}, "top_over_the_lowest_form_eV": {"r²SCAN": 0.46}}, {"hop": 2, "between_forms": ["H", "F"], "atoms_that_move_A": [["Zn", 2.26]], "Zn_at_the_top": {"height_A": 1.78, "neighbours_A": {"Mo": [2.57, 2.6, 2.75, 2.75, 2.81, 2.82, 3.03, 3.07, 3.1, 3.2]}, "next_atom_beyond_those_A": 3.49, "Voronoi_volume_A3": 18.7, "Bader_charge_e": -0.17}, "top": "Its higher end, as no barrier was found between the two.", "top_over_its_two_ends_eV": {"r²SCAN": [0.0, 0.42]}, "top_over_the_lowest_form_eV": {"r²SCAN": 0.91}}, {"hop": 3, "between_forms": ["one that isn't listed", "G"], "atoms_that_move_A": [["Mo", 2.41]], "Mo_at_the_top": {"height_A": 1.86, "neighbours_A": {"Mo": [2.58, 2.6, 2.61, 2.81, 2.84, 2.91, 2.92, 3.13]}, "next_atom_beyond_those_A": 3.27, "Voronoi_volume_A3": 18.7, "Bader_charge_e": 0.1}, "top_over_the_lowest_form_eV": {"r²SCAN": 1.12}}, {"hop": 4, "between_forms": ["G", "E"], "atoms_that_move_A": [["Mo", 2.64]], "Mo_at_the_top": {"height_A": 1.73, "neighbours_A": {"Mo": [2.49, 2.57, 2.62, 2.64, 2.65, 2.91]}, "next_atom_beyond_those_A": 3.25, "Voronoi_volume_A3": 18.4, "Bader_charge_e": -0.01}, "top_over_its_two_ends_eV": {"r²SCAN": [0.69, 0.7]}, "top_over_the_lowest_form_eV": {"r²SCAN": 1.19}}, {"hop": 5, "between_forms": ["one that isn't listed", "E"], "atoms_that_move_A": [["Mo", 2.65]], "Mo_at_the_top": {"height_A": 1.74, "neighbours_A": {"Mo": [2.5, 2.57, 2.58, 2.64, 2.66]}, "next_atom_beyond_those_A": 2.96, "Voronoi_volume_A3": 18.4, "Bader_charge_e": 0.0}, "top_over_the_lowest_form_eV": {"r²SCAN": 1.2}}, {"hop": 6, "between_forms": ["one that isn't listed", "F"], "atoms_that_move_A": [["Mo", 2.67]], "Mo_at_the_top": {"height_A": 1.73, "neighbours_A": {"Mo": [2.55, 2.56, 2.57, 2.63], "Zn": [2.65]}, "next_atom_beyond_those_A": 2.97, "Voronoi_volume_A3": 18.4, "Bader_charge_e": 0.01}, "top_over_the_lowest_form_eV": {"r²SCAN": 1.26}}, {"hop": 7, "between_forms": ["one that isn't listed", "one that isn't listed"], "atoms_that_move_A": [["Mo", 2.4]], "Mo_at_the_top": {"height_A": 0.6, "neighbours_A": {"Mo": [2.48, 2.54, 2.61, 2.66, 2.8, 3.02], "Zn": [2.61]}, "next_atom_beyond_those_A": 3.22, "Voronoi_volume_A3": 17.6, "Bader_charge_e": -0.12}, "top_over_the_lowest_form_eV": {"r²SCAN": 1.29}}, {"hop": 8, "between_forms": ["H", "one that isn't listed"], "atoms_that_move_A": [["Mo", 2.76]], "Mo_at_the_top": {"height_A": 1.48, "neighbours_A": {"Mo": [2.47, 2.52, 2.66, 2.93, 2.94, 3.0], "Zn": [2.73]}, "next_atom_beyond_those_A": 3.24, "Voronoi_volume_A3": 18.6, "Bader_charge_e": 0.07}, "top_over_the_lowest_form_eV": {"r²SCAN": 1.29}}, {"hop": 9, "between_forms": ["C", "D"], "atoms_that_move_A": [["Mo", 2.53]], "Mo_at_the_top": {"height_A": 0.51, "neighbours_A": {"Mo": [2.54, 2.57, 2.64, 2.68, 2.76], "Zn": [2.55]}, "next_atom_beyond_those_A": 3.14, "Voronoi_volume_A3": 18.1, "Bader_charge_e": -0.04}, "top_over_its_two_ends_eV": {"r²SCAN": [0.99, 0.96]}, "top_over_the_lowest_form_eV": {"r²SCAN": 1.3}}], "lowest_route_along_[-111]": {"hops_in_a_repeat": 7, "repeat_A": {"[-111]": 2.73, "[2-57]": 0.0}, "highest_hop": 5, "migration_barrier_eV": {"r²SCAN": 1.2, "PBEsol": 1.14, "RPBE": 1.1}}, "lowest_route_along_[2-57]": {"hops_in_a_repeat": 34, "repeat_A": {"[-111]": 6.37, "[2-57]": 9.28}, "highest_hop": 9, "migration_barrier_eV": {"r²SCAN": 1.3, "PBEsol": 1.28, "RPBE": 1.17}}}, {"defect": "Zn as an interstitial, or on a site beside an interstitial Mo atom", "searched": {"PET-MAD": {"starts": 192, "forms": 55, "paths": 757}, "r²SCAN": {"forms": 7, "paths": 7, "further_tops_looked_at": 4}}, "forms": [{"form": "A", "Zn": {"height_A": 0.58, "neighbours_A": {"Mo": [2.33, 2.39, 2.45, 2.62, 2.62, 2.64, 2.69, 2.75, 2.93]}, "next_atom_beyond_those_A": 3.08, "Voronoi_volume_A3": 13.9, "from_the_nearest_Mo_site_A": 1.69, "Bader_charge_e": -0.48}, "over_the_lowest_form_eV": {"r²SCAN": 0.0}}, {"form": "B", "Zn": {"height_A": 1.08, "neighbours_A": {"Mo": [2.72, 2.72, 2.74, 2.78, 2.82, 2.84, 2.84, 2.89, 2.97, 3.03, 3.13, 3.27, 3.38]}, "next_atom_beyond_those_A": 3.56, "Voronoi_volume_A3": 17.3, "from_the_nearest_Mo_site_A": 0.22, "Bader_charge_e": -0.09}, "Mo_atom_farthest_off_a_site": {"height_A": 0.49, "neighbours_A": {"Mo": [2.32, 2.4, 2.49, 2.67, 2.68, 2.71, 2.77], "Zn": [2.72]}, "next_atom_beyond_those_A": 2.95, "Voronoi_volume_A3": 14.4, "from_the_nearest_Mo_site_A": 1.62}, "Zn_to_that_A": 2.72, "host_atoms_well_off_their_sites": 1, "over_the_lowest_form_eV": {"r²SCAN": 1.02}}], "lowest_form_over_the_lowest_state_of_Zn_here_eV": {"r²SCAN": 1.32, "PBEsol": 1.35, "RPBE": 1.32}, "main_hops": [{"hop": 1, "between_forms": ["A", "A"], "atoms_that_move_A": [["Zn", 2.73]], "Zn_at_the_top": {"height_A": 0.57, "neighbours_A": {"Mo": [2.31, 2.33, 2.44, 2.5, 2.59, 2.75, 2.76]}, "next_atom_beyond_those_A": 3.15, "Voronoi_volume_A3": 14.5, "Bader_charge_e": -0.41}, "top_over_its_two_ends_eV": {"r²SCAN": [0.87, 0.87]}, "top_over_the_lowest_form_eV": {"r²SCAN": 0.87}}, {"hop": 2, "between_forms": ["A", "B"], "atoms_that_move_A": [["Mo", 2.7], ["Zn", 1.88], ["Mo", 1.8]], "Zn_at_the_top": {"height_A": 0.01, "neighbours_A": {"Mo": [2.6, 2.67, 2.68, 2.69, 2.7, 2.71, 2.8, 2.94, 3.02, 3.08, 3.2, 3.27, 3.36]}, "next_atom_beyond_those_A": 3.95, "Voronoi_volume_A3": 16.2, "Bader_charge_e": -0.23}, "top_over_its_two_ends_eV": {"r²SCAN": [1.91, 0.9]}, "top_over_the_lowest_form_eV": {"r²SCAN": 1.91}}], "lowest_route_along_[-111]": {"hops_in_a_repeat": 1, "repeat_A": {"[-111]": 2.73, "[2-57]": 0.0}, "highest_hop": 1, "migration_barrier_eV": {"r²SCAN": 0.87, "PBEsol": 0.83, "RPBE": 0.77}}, "lowest_route_along_[2-57]": {"hops_in_a_repeat": 12, "repeat_A": {"[-111]": 0.91, "[2-57]": 9.28}, "highest_hop": 2, "migration_barrier_eV": {"r²SCAN": 1.91, "PBEsol": 1.79, "RPBE": 1.62}}}], "result": {"in the perfect crystal": {"carried_in_r²SCAN_by": "Zn in place of Mo, with one Mo vacancy", "activation_energy_eV": {"r²SCAN": 4.35, "PBEsol": 4.18, "RPBE": 3.92}}, "along [-111]": {"carried_in_r²SCAN_by": "Zn as an interstitial, or on a site beside an interstitial Mo atom", "activation_energy_eV": {"r²SCAN": 2.19, "PBEsol": 2.18, "RPBE": 2.09}}, "along [2-57]": {"carried_in_r²SCAN_by": "Zn in place of Mo, with one Mo vacancy", "activation_energy_eV": {"r²SCAN": 2.82, "PBEsol": 2.76, "RPBE": 2.57}}, "segregation_energy_eV_negative_if_bound": {"r²SCAN": -0.43, "PBEsol": -0.38, "RPBE": -0.33}, "easiest_top_over_the_lowest_state_in_the_perfect_crystal_eV": {"r²SCAN": 1.76, "PBEsol": 1.8, "RPBE": 1.76}, "easiest_direction_less_the_perfect_crystal_eV": {"r²SCAN": -2.17, "PBEsol": -2.0, "RPBE": -1.83}, "agreement": "The methods agree on the sign. In r²SCAN, PBEsol and RPBE the activation energy is lower along the boundary. They span 0.34 eV, or 16% of the largest.", "with_the_segregation_energy_counted": {"about": "That difference plus the segregation energy is the change in the activation energy of the flux of Zn, while it's dilute and in equilibrium with the perfect crystal. A strongly bound one soon fills its sites, and then gains less.", "easiest_direction_less_the_perfect_crystal_eV": {"r²SCAN": -2.6, "PBEsol": -2.38, "RPBE": -2.16}, "agreement": "The methods agree on the sign. In r²SCAN, PBEsol and RPBE that flux has a lower activation energy along the boundary. They span 0.44 eV, or 17% of the largest."}, "log10_rates": {"about": "The common logarithm of (kT/h) exp(−E/kT), per second, with that activation energy as E. The prefactor is assumed, and entropies and correlation are left out, so it may be off by a few powers of ten.", "at_100_C": {"easiest direction": {"r²SCAN": -16.7, "PBEsol": -16.6, "RPBE": -15.3, "spread": 1.4}, "perfect crystal": {"r²SCAN": -45.9, "PBEsol": -43.6, "RPBE": -40.1, "spread": 5.8}}, "at_400_C": {"easiest direction": {"r²SCAN": -3.2, "PBEsol": -3.2, "RPBE": -2.5, "spread": 0.7}, "perfect crystal": {"r²SCAN": -19.4, "PBEsol": -18.1, "RPBE": -16.2, "spread": 3.2}}}}, "structures": {"of": "Zn as an interstitial, or on a site beside an interstitial Mo atom, at the boundary, relaxed in r²SCAN", "cell_A": [[10.9146, 0.0, 0.0], [-4.5478, 9.2756, 0.0], [0.0, 0.0, 25.2111]], "boundary_at_z_A": 12.61, "symbols": "Mo Mo Mo Mo Mo Mo Mo Mo Mo Mo Mo Mo Mo Mo Mo Mo Mo Mo Mo Mo Mo Mo Mo Mo Mo Mo Mo Mo Mo Mo Mo Mo Mo Mo Mo Mo Mo Mo Mo Mo Mo Mo Mo Mo Mo Mo Mo Mo Mo Mo Mo Mo Mo Mo Mo Mo Mo Mo Mo Mo Mo Mo Mo Mo Mo Mo Mo Mo Mo Mo Mo Mo Mo Mo Mo Mo Mo Mo Mo Mo Mo Mo Mo Mo Mo Mo Mo Mo Mo Mo Mo Mo Mo Mo Mo Mo Mo Mo Mo Mo Mo Mo Mo Mo Mo Mo Mo Mo Mo Mo Mo Mo Mo Mo Mo Mo Mo Mo Mo Mo Mo Mo Mo Mo Mo Mo Mo Mo Mo Mo Mo Mo Mo Mo Mo Mo Mo Mo Mo Mo Mo Mo Mo Mo Mo Mo Mo Mo Mo Mo Mo Mo Mo Mo Mo Mo Mo Mo Mo Mo Zn", "lowest_form_A": [[1.45, 1.66, 0.62], [0.68, 4.21, 0.9], [2.59, 6.84, 1.72], [2.14, 2.2, 23.5], [1.14, 8.85, 24.31], [1.9, 6.3, 24.59], [4.18, 1.66, 0.62], [3.41, 4.21, 0.9], [5.32, 6.84, 1.72], [4.87, 2.2, 23.5], [3.86, 8.85, 24.31], [4.63, 6.3, 24.59], [6.9, 1.66, 0.62], [6.14, 4.21, 0.9], [8.05, 6.84, 1.72], [7.6, 2.2, 23.5], [6.59, 8.85, 24.31], [7.36, 6.3, 24.59], [9.63, 1.66, 0.62], [8.87, 4.21, 0.9], [10.78, 6.84, 1.72], [10.32, 2.2, 23.5], [9.32, 8.85, 24.31], [10.09, 6.3, 24.59], [1.56, 9.23, 2.32], [2.45, 2.5, 2.93], [1.59, 4.95, 3.44], [3.39, 7.45, 4.14], [1.56, 0.68, 4.74], [0.63, 3.18, 5.35], [2.48, 5.65, 5.95], [1.56, 8.15, 6.6], [2.48, 1.37, 7.18], [1.55, 3.87, 7.81], [0.65, 6.35, 8.43], [2.46, 8.86, 9.09], [0.64, 2.08, 9.59], [2.48, 4.58, 10.3], [1.47, 7.0, 10.88], [2.3, 0.14, 11.17], [2.19, 7.66, 13.22], [2.98, 5.12, 13.48], [1.06, 2.5, 14.39], [2.04, 0.05, 15.18], [1.18, 6.81, 15.54], [2.01, 4.38, 16.1], [0.23, 1.86, 16.82], [2.08, 8.61, 17.41], [2.98, 6.12, 18.0], [1.13, 3.62, 18.6], [2.07, 1.1, 19.28], [1.14, 7.88, 19.86], [2.05, 5.38, 20.46], [2.96, 2.87, 21.07], [1.16, 0.36, 21.77], [2.93, 7.17, 22.28], [1.11, 4.61, 22.89], [4.29, 9.23, 2.32], [5.18, 2.5, 2.93], [4.32, 4.95, 3.44], [6.12, 7.45, 4.14], [4.29, 0.68, 4.75], [3.36, 3.18, 5.35], [5.2, 5.65, 5.95], [4.27, 8.15, 6.6], [5.21, 1.37, 7.19], [4.28, 3.87, 7.81], [3.37, 6.36, 8.44], [5.15, 8.85, 9.1], [3.39, 2.06, 9.59], [5.2, 4.58, 10.29], [4.19, 7.0, 10.9], [5.23, 0.31, 11.53], [4.45, 2.87, 12.0], [4.94, 7.66, 13.22], [5.74, 5.15, 13.42], [3.89, 2.74, 14.54], [4.87, 0.08, 15.03], [3.92, 6.82, 15.55], [4.8, 4.4, 16.15], [2.98, 1.86, 16.86], [4.8, 8.61, 17.4], [5.72, 6.11, 18.01], [3.87, 3.63, 18.61], [4.81, 1.1, 19.28], [3.86, 7.88, 19.86], [4.78, 5.38, 20.46], [5.69, 2.87, 21.07], [3.89, 0.35, 21.77], [5.66, 7.17, 22.28], [3.84, 4.61, 22.89], [7.02, 9.23, 2.31], [7.91, 2.5, 2.93], [7.05, 4.95, 3.44], [8.85, 7.45, 4.14], [7.02, 0.68, 4.75], [6.09, 3.18, 5.36], [7.94, 5.65, 5.94], [6.99, 8.15, 6.58], [7.94, 1.37, 7.2], [7.0, 3.87, 7.82], [6.09, 6.35, 8.43], [7.85, 8.81, 8.97], [6.12, 2.05, 9.63], [7.93, 4.58, 10.29], [6.9, 6.95, 10.91], [7.9, 0.35, 11.63], [7.15, 2.9, 12.0], [7.67, 7.72, 13.21], [8.44, 5.14, 13.43], [6.54, 2.53, 14.38], [7.55, 0.09, 14.95], [6.65, 6.8, 15.54], [7.51, 4.36, 16.07], [5.73, 1.85, 16.83], [7.52, 8.6, 17.44], [8.45, 6.1, 18.0], [6.6, 3.62, 18.6], [7.54, 1.1, 19.27], [6.58, 7.88, 19.86], [7.51, 5.37, 20.46], [8.42, 2.87, 21.07], [6.62, 0.35, 21.77], [8.38, 7.17, 22.28], [6.57, 4.61, 22.89], [9.75, 9.23, 2.31], [10.64, 2.5, 2.93], [9.78, 4.96, 3.44], [11.58, 7.45, 4.14], [9.74, 0.68, 4.74], [8.82, 3.18, 5.35], [10.67, 5.65, 5.95], [9.74, 8.15, 6.59], [10.65, 1.38, 7.18], [9.73, 3.87, 7.81], [8.82, 6.34, 8.41], [10.66, 8.84, 9.04], [8.85, 2.06, 9.63], [10.68, 4.59, 10.28], [9.66, 6.96, 10.86], [10.59, 0.33, 11.58], [9.91, 2.9, 11.99], [10.37, 7.67, 13.2], [11.18, 5.11, 13.46], [9.26, 2.5, 14.36], [10.27, 0.08, 14.98], [9.38, 6.8, 15.55], [10.22, 4.36, 16.07], [8.44, 1.84, 16.8], [10.28, 8.6, 17.43], [11.17, 6.11, 18.0], [9.32, 3.62, 18.6], [10.25, 1.1, 19.27], [9.32, 7.88, 19.86], [10.24, 5.38, 20.46], [11.15, 2.87, 21.07], [9.35, 0.35, 21.77], [11.11, 7.17, 22.28], [9.3, 4.61, 22.89], [1.71, 2.87, 11.99], [3.19, 0.88, 13.18]], "top_of_the_easiest_route_A": [[1.45, 1.66, 0.62], [0.68, 4.21, 0.9], [2.59, 6.84, 1.72], [2.14, 2.2, 23.5], [1.14, 8.85, 24.31], [1.9, 6.3, 24.59], [4.18, 1.66, 0.62], [3.41, 4.21, 0.9], [5.32, 6.84, 1.72], [4.87, 2.2, 23.5], [3.86, 8.85, 24.31], [4.63, 6.3, 24.59], [6.9, 1.66, 0.62], [6.14, 4.21, 0.9], [8.05, 6.84, 1.72], [7.6, 2.2, 23.5], [6.59, 8.85, 24.31], [7.36, 6.3, 24.59], [9.63, 1.66, 0.62], [8.87, 4.21, 0.9], [10.78, 6.84, 1.72], [10.32, 2.2, 23.5], [9.32, 8.85, 24.31], [10.09, 6.3, 24.59], [1.57, 9.24, 2.31], [2.46, 2.51, 2.93], [1.6, 4.96, 3.44], [3.41, 7.46, 4.14], [1.57, 0.69, 4.75], [0.65, 3.19, 5.35], [2.5, 5.67, 5.94], [1.58, 8.17, 6.58], [2.49, 1.39, 7.19], [1.57, 3.88, 7.81], [0.67, 6.36, 8.41], [2.55, 8.85, 9.0], [0.69, 2.08, 9.64], [2.5, 4.61, 10.26], [1.5, 6.96, 10.87], [2.46, 0.33, 11.56], [2.14, 7.74, 13.22], [2.91, 5.17, 13.48], [1.02, 2.5, 14.36], [2.09, 0.1, 14.95], [1.16, 6.77, 15.58], [1.97, 4.37, 16.12], [0.22, 1.83, 16.79], [2.09, 8.58, 17.48], [2.96, 6.1, 18.01], [1.1, 3.61, 18.61], [2.04, 1.09, 19.28], [1.12, 7.86, 19.88], [2.03, 5.37, 20.46], [2.95, 2.86, 21.08], [1.15, 0.35, 21.77], [2.92, 7.16, 22.29], [1.11, 4.61, 22.9], [4.3, 9.23, 2.31], [5.19, 2.51, 2.93], [4.33, 4.96, 3.44], [6.14, 7.46, 4.14], [4.3, 0.69, 4.74], [3.38, 3.19, 5.35], [5.23, 5.67, 5.94], [4.32, 8.17, 6.58], [5.23, 1.39, 7.17], [4.3, 3.89, 7.79], [3.4, 6.37, 8.42], [5.2, 8.88, 9.12], [3.42, 2.09, 9.61], [5.24, 4.63, 10.25], [4.21, 7.03, 10.88], [5.32, 0.17, 11.08], [4.43, 3.03, 11.97], [4.91, 7.65, 13.22], [5.68, 5.11, 13.47], [3.7, 2.69, 14.48], [4.8, -0.04, 15.33], [3.88, 6.81, 15.55], [4.74, 4.38, 16.11], [2.92, 1.84, 16.84], [4.78, 8.6, 17.4], [5.69, 6.1, 18.0], [3.84, 3.61, 18.61], [4.78, 1.09, 19.29], [3.85, 7.87, 19.88], [4.76, 5.37, 20.46], [5.68, 2.86, 21.08], [3.88, 0.35, 21.78], [5.65, 7.16, 22.28], [3.84, 4.61, 22.9], [7.02, 9.24, 2.31], [7.92, 2.5, 2.93], [7.06, 4.96, 3.44], [8.86, 7.46, 4.14], [7.04, 0.69, 4.74], [6.11, 3.19, 5.34], [7.95, 5.66, 5.95], [7.02, 8.18, 6.61], [7.97, 1.39, 7.18], [7.04, 3.9, 7.8], [6.12, 6.39, 8.43], [7.92, 8.88, 9.11], [6.17, 2.11, 9.57], [7.95, 4.61, 10.29], [6.94, 7.02, 10.9], [7.96, 0.38, 11.62], [7.13, 2.88, 11.99], [7.66, 7.64, 13.22], [8.38, 5.08, 13.47], [6.48, 2.48, 14.4], [7.53, 0.07, 15.0], [6.62, 6.8, 15.55], [7.46, 4.33, 16.08], [5.68, 1.85, 16.86], [7.5, 8.6, 17.39], [8.41, 6.08, 18.0], [6.58, 3.61, 18.61], [7.52, 1.08, 19.28], [6.57, 7.87, 19.85], [7.49, 5.36, 20.46], [8.41, 2.86, 21.07], [6.61, 0.35, 21.78], [8.37, 7.16, 22.28], [6.56, 4.61, 22.9], [9.75, 9.24, 2.31], [10.65, 2.51, 2.93], [9.78, 4.96, 3.44], [11.59, 7.46, 4.13], [9.77, 0.69, 4.75], [8.84, 3.19, 5.35], [10.68, 5.66, 5.94], [9.74, 8.17, 6.58], [10.69, 1.39, 7.2], [9.76, 3.89, 7.81], [8.84, 6.37, 8.42], [10.63, 8.84, 8.96], [8.88, 2.07, 9.63], [10.68, 4.6, 10.27], [9.66, 7.0, 10.88], [10.65, 0.38, 11.65], [9.89, 2.92, 11.99], [10.35, 7.61, 13.22], [11.13, 5.11, 13.47], [9.21, 2.48, 14.35], [10.26, 0.07, 14.95], [9.34, 6.77, 15.57], [10.19, 4.33, 16.08], [8.41, 1.82, 16.81], [10.2, 8.57, 17.5], [11.14, 6.09, 18.03], [9.3, 3.6, 18.6], [10.24, 1.08, 19.26], [9.28, 7.86, 19.87], [10.21, 5.36, 20.46], [11.13, 2.86, 21.07], [9.34, 0.35, 21.77], [11.1, 7.16, 22.29], [9.29, 4.61, 22.9], [1.72, 2.91, 12.0], [4.62, 0.85, 13.18]]}, "run_times": ["search for forms and paths on the learned potential PET-MAD, 24 runs (127 to 161 atoms): 1 to 3,545 s each on 8 vCPUs (AMD EPYC, AMD EPYC 9755, Intel Xeon).", "search for forms and paths on the learned potential PET-MAD, 2 runs (159 to 161 atoms): 2,043 to 3,313 s each on 16 vCPUs (AMD EPYC 9755).", "force constants on the learned potential PET-MAD, from which DFT's optimiser starts, 18 runs (159 to 161 atoms): 56 to 282 s each on 8 vCPUs (AMD EPYC 9755).", "r²SCAN relaxations of forms, paths and saddles in the DFT code, 24 runs (159 to 161 atoms): 10 to 229 s each on one H100.", "r²SCAN single point, with a search for lower electronic states, in the DFT code, 26 runs (127 to 161 atoms): 32 to 59 s each on one H100.", "PBEsol stresses of the perfect crystal, for its lattice, in the DFT code (1 atoms): 5 s on 16 vCPUs (AMD EPYC).", "PBEsol single point, with a search for lower electronic states, in the DFT code, 12 runs (127 to 161 atoms): 22 to 35 s each on one H100.", "RPBE stresses of the perfect crystal, for its lattice, in the DFT code (1 atoms): 4 s on 16 vCPUs (AMD EPYC).", "RPBE single point, with a search for lower electronic states, in the DFT code, 12 runs (127 to 161 atoms): 17 to 37 s each on one H100.", "r²SCAN single point, with a search for lower electronic states, in the DFT code (160 atoms): 41 s on one H200.", "PBEsol single point, with a search for lower electronic states, in the DFT code (160 atoms): 30 s on one H200.", "RPBE single point, with a search for lower electronic states, in the DFT code (160 atoms): 20 s on one H200.", "r²SCAN relaxations of forms, paths and saddles in the DFT code, 7 runs (127 to 128 atoms): 425 to 1,130 s each on 8 vCPUs (AMD EPYC 9755).", "r²SCAN single point, with a search for lower electronic states, in the DFT code (128 atoms): 265 s on 16 vCPUs (AMD EPYC).", "PBEsol single point, with a search for lower electronic states, in the DFT code (128 atoms): 143 s on 16 vCPUs (AMD EPYC).", "RPBE single point, with a search for lower electronic states, in the DFT code (128 atoms): 108 s on 16 vCPUs (AMD EPYC)."]}